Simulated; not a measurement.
{"what": "The least recoil energy that knocks Ga off a surface, as in sputtering and in the ion step of plasma atomic layer etching", "surface": "GaN(0001), with three Cl for every four top Ga atoms", "kick": "It's given to the Ga atom, along the outward normal.", "series": "Other records change the material, its ending, the modifier, its coverage, the kicked atoms or the angle.", "method": "Born–Oppenheimer molecular dynamics in plane-wave PAW DFT, with r²SCAN in VASP, a cutoff of 400 eV and no dipole correction. It has Γ alone, Gaussian smearing of 0.08 eV, whose free energy it follows, and the PAW files Cl, Ga_d, H and N.", "search": "The kicked atoms are given one common velocity, and the rest start still, at 0 K. Velocity Verlet moves them on VASP's forces, with no thermostat and a time step that keeps each move under about 0.1 Å. As bonds stretch, the electrons are solved again from spin-polarised starts, and a lower state is taken. A trial near the threshold then goes back to about where that state became the lower. The energy that it still gains is added to the outward motion of the kicked atoms and their ligands. A trial ends once the leading atom has turned back, or has come clear, with whatever it carries, by 2.5 Å more than the covalent radii's sum and at least 4 Å, or by 0.8 Å less once it's over the whole slab and pulled by under 0.2 eV/Å. One that does neither in 1.6 ps or 700 steps, or that nears the slab's next image, counts as not leaving. One that is clear counts as leaving if it has energy to spare. That is its kinetic energy along the normal, less the binding that remains and the numerical drift of the total energy, of which a hot molecule, or one with atoms that weren't kicked, is charged only its rise's share. The binding comes from the slab and the fragment calculated apart, each neutral and as it stands. Kicks are tried until one that takes it off and one that doesn't lie within 6%. That assumes that a stronger kick never does less, which can fail where the atom runs into others or can take them with it. Where that seemed likely, a weaker kick was tried too.", "limits": "This is one site and one direction, and counts only the first flight. What leaves is taken to be neutral, and the electrons stay in their lowest state that was found. Their total spin is free to change, which a real flight may be too quick for, and would then cost more. There are no vibrations, which would spread the threshold, and no spin–orbit coupling, which would lower it for a heavy open-shell atom. It isn't the ion energy at which sputtering begins, since an ion passes on only part of its energy, and that has to be turned outwards.", "check_against_measurements": "Three thresholds in r²SCAN were checked against electron-beam damage. A threshold's largest part is the energy to free an atom, which was checked by 24 elements' cohesive energies, without zero-point or spin–orbit terms. In r²SCAN those are a mean of 0.36 eV (6%) off, and the differences between elements 0.51 eV (25%), of which 94% have the right sign. The three thresholds meet the marks that were set beforehand, and those differences miss theirs, of 20%. Neither check has a surface of this sort, so it's unchecked.", "slab": "Ga₄₈Cl₉H₉N₄₈, over 105 Å². The slab was cut from the bulk crystal, with 4 bilayers, and H on three in four of the back's N atoms, which fills its bands. The lowest 2 bilayers and those H are held. The best arrangements from annealing with the learned potential PET-MAD-S were at most 0.01 eV lower in DFT. The slab is undoped, so the field of the crystal's spontaneous polarisation isn't screened by carriers. In the pattern that was calculated for this cell, two Cl in three lean into uneven bridges. Its lattice is r²SCAN+rVV10's, from our DFT code. Its free atoms were relaxed in r²SCAN in VASP, to a largest force of 0.04 eV/Å.", "threshold_in_r²SCAN": {"eV": 6.95, "between_eV": [6.84, 7.093], "found": "where the spare energy vanishes, by interpolation", "the_Ga_leaves_just_above_it_as": "GaCl₃"}, "the_kicked_atoms": {"about": "In r²SCAN, before the kick. Bonds are judged by distance, up to 1.25 times the covalent radii's sum, but none is counted between a compound's cations, and only one for an H on a non-metal. Bader's charges scatter by about 0.1 e between like atoms.", "kicked_mass_Da": 69.7, "depth_of_the_Ga_under_the_highest_atom_Å": 2.12, "bonds_to_the_rest_Å": {"Ga–N": [1.95, 1.97, 1.97], "Ga–Cl": [2.6, 2.67]}, "in_the_way": "Going straight, a kicked Ga would pass 1.84 Å from Cl 105. They're 2.60 Å apart at rest, and their covalent radii sum to 2.24. That atom is carried off too.", "Bader_charges_e": {"the_kicked_Ga": 1.63, "mean_of_the_atoms_that_hold_it": {"Cl": -0.59, "N": -1.57}}, "the_slab's_gap_on_these_k_points_eV": 2.65}, "frozen_removal_energy": {"about": "The energy to take the kicked atoms far away with every atom frozen, theirs and the slab's, as single points on the r²SCAN structure. The slab and the free atoms are each neutral, and each the lowest that a few starting spins led to. The other methods start from r²SCAN's electronic states, and only rVV10 has long-range dispersion. Nothing relaxes, so it's more than a desorption energy.", "eV": {"r²SCAN": 10.07, "r²SCAN+rVV10": 10.37, "PBEsol": 10.45, "RPBE": 8.75, "HSE06": 10.26}, "the_methods": "agree that it costs energy", "spread_eV": 1.71, "spread_%_of_r²SCAN's": 16.9, "moments_in_r²SCAN_μB": {"free Ga": 1, "the slab that is left": 1.0}}, "trials_in_r²SCAN": [{"kick_eV": 6.36, "outcome": "the Ga turned back", "after_fs": 294, "steps_calculated": 107, "highest_rise_Å": 2.59, "drift_of_the_total_energy_%_of_the_kick": 1.9}, {"kick_eV": 6.84, "outcome": "GaCl₃ comes clear, but would fall back", "after_fs": 776, "steps_calculated": 279, "highest_rise_Å": 5.22, "binding_that_remains_eV": 0.15, "spare_eV": -0.15, "drift_of_the_total_energy_%_of_the_kick": 7.6}, {"kick_eV": 7.093, "outcome": "GaCl₃ leaves", "after_fs": 581, "steps_calculated": 210, "highest_rise_Å": 5.41, "binding_that_remains_eV": 0.08, "spare_eV": 0.21, "drift_of_the_total_energy_%_of_the_kick": 4.7}, {"kick_eV": 7.356, "outcome": "GaCl₃ leaves", "after_fs": 474, "steps_calculated": 172, "highest_rise_Å": 5.66, "binding_that_remains_eV": 0.06, "spare_eV": 0.39, "drift_of_the_total_energy_%_of_the_kick": 3.7}, {"kick_eV": 7.761, "outcome": "GaCl₃ leaves", "after_fs": 406, "steps_calculated": 148, "highest_rise_Å": 5.62, "binding_that_remains_eV": 0.1, "spare_eV": 0.66, "drift_of_the_total_energy_%_of_the_kick": 3.0}, {"kick_eV": 9.471, "outcome": "GaCl₃ leaves", "after_fs": 192, "steps_calculated": 73, "highest_rise_Å": 4.49, "kinetic_energy_along_the_normal_eV": 2.25, "binding_that_remains_eV": 0.08, "spare_eV": 2.09, "drift_of_the_total_energy_%_of_the_kick": 1.2}, {"kick_eV": 14.39, "outcome": "GaCl₃ leaves", "after_fs": 170, "steps_calculated": 75, "highest_rise_Å": 5.51, "kinetic_energy_along_the_normal_eV": 5.27, "binding_that_remains_eV": 0.03, "spare_eV": 5.17, "drift_of_the_total_energy_%_of_the_kick": 0.6}], "the_slowest_flight_that_left": {"about": "In r²SCAN, after the kick of 7.093 eV. The rise, the kinetic energy and the pull are along the normal, for the centre of mass of the kicked atoms with any ligands that hung on them, less any that have broken away. Their moment is that within the PAW spheres, which hold only part of it.", "columns": ["fs", "rise_Å", "kinetic_energy_eV", "the_cell's_potential_energy_eV", "pull_back_eV_per_Å", "moment_μB"], "rows": [[13.47, 0.58, 5.84, 1.14, 4.15, 0.0], [25.66, 1.02, 3.54, 2.92, 5.91, 0.0], [48.11, 1.54, 1.09, 3.9, 2.71, 0.0], [81.8, 2.02, 0.61, 5.34, 0.08, 0.0], [123.9, 2.5, 0.16, 5.57, 1.84, 0.0], [180.04, 3.01, 0.7, 5.47, -0.71, 0.0], [219.34, 3.5, 0.37, 5.28, 0.0], [373.72, 4.02, 0.15, 5.89, -1.09, 0.0], [424.24, 4.52, 0.32, 5.51, 1.8, 0.0], [488.8, 5.02, 0.27, 6.17, -0.69, 0.0]], "hardest_pull_eV_per_Å": 5.91, "at_a_rise_of_Å": 1.02, "as_GaCl₃_comes_clear": {"angle_from_the_normal_deg": 16, "kinetic_energy_of_its_sideways_motion_eV": 0.03, "kinetic_energy_of_its_rotation_and_vibration_eV": 1.03, "kinetic_energy_of_the_slab_eV": 0.46, "largest_move_of_an_atom_of_the_slab_Å": 1.72}}, "least_energy_of_a_particle_that_could_give_the_kick": {"about": "By the kinematics of one elastic head-on collision, from the r²SCAN threshold. They hold only for one direct hit from behind the atom, as by an electron that has crossed a thin foil, and aren't thresholds for a plasma's ions.", "an_ion_eV": {"He": 33.8, "Ne": 9.98, "Ar": 7.5, "Kr": 7.01, "Xe": 7.67}, "an_electron_keV": 187.0}, "tests_of_the_method": {"The frozen removal energy in r²SCAN on a shifted 2×2 mesh": {"eV": 10.15, "difference_eV": 0.08, "difference_%": 0.8}}, "structure": {"about": "In Å, with atoms counted from 0.", "cell": [[11.006, 0.0, 0.0], [-5.503, 9.531, 0.0], [0.0, 0.0, 25.5]], "symbols": ["N", "N", "N", "N", "N", "N", "N", "N", "N", "N", "N", "N", "Ga", "Ga", "Ga", "Ga", "Ga", "Ga", "Ga", "Ga", "Ga", "Ga", "Ga", "Ga", "N", "N", "N", "N", "N", "N", "N", "N", "N", "N", "N", "N", "Ga", "Ga", "Ga", "Ga", "Ga", "Ga", "Ga", "Ga", "Ga", "Ga", "Ga", "Ga", "N", "N", "N", "N", "N", "N", "N", "N", "N", "N", "N", "N", "Ga", "Ga", "Ga", "Ga", "Ga", "Ga", "Ga", "Ga", "Ga", "Ga", "Ga", "Ga", "N", "N", "N", "N", "N", "N", "N", "N", "N", "N", "N", "N", "Ga", "Ga", "Ga", "Ga", "Ga", "Ga", "Ga", "Ga", "Ga", "Ga", "Ga", "Ga", "H", "H", "H", "H", "H", "H", "H", "H", "H", "Cl", "Cl", "Cl", "Cl", "Cl", "Cl", "Cl", "Cl", "Cl"], "positions": [[-0.917, 4.766, 2.954], [-0.921, 7.943, 3.02], [-3.667, 9.528, 3.02], [1.836, 3.18, 3.02], [1.836, 6.351, 3.02], [4.586, 1.588, 2.954], [4.582, 4.766, 3.02], [4.586, 7.943, 2.954], [7.339, 0.003, 3.02], [7.339, 3.174, 3.02], [-3.667, 6.357, 3.02], [10.085, 1.588, 3.02], [-1.795, 6.286, 3.603], [3.708, 0.068, 3.603], [0.917, 1.588, 3.639], [0.838, 4.766, 3.603], [0.917, 7.943, 3.639], [3.708, 3.109, 3.603], [3.708, 6.422, 3.603], [3.708, 9.463, 3.603], [6.341, 1.588, 3.603], [6.42, 4.766, 3.639], [6.341, 7.943, 3.603], [-1.795, 3.245, 3.603], [-1.834, 6.354, 5.56], [3.668, 0.0, 5.56], [0.917, 1.588, 5.56], [0.917, 4.766, 5.56], [0.917, 7.943, 5.56], [3.668, 3.177, 5.56], [3.668, 6.354, 5.56], [9.171, 0.0, 5.56], [6.42, 1.588, 5.56], [6.42, 4.766, 5.56], [-4.586, 7.943, 5.56], [-1.834, 3.177, 5.56], [-0.917, 4.766, 6.198], [-0.917, 7.943, 6.198], [1.834, 0.0, 6.198], [1.834, 3.177, 6.198], [1.834, 6.354, 6.198], [4.586, 1.588, 6.198], [4.586, 4.766, 6.198], [4.586, 7.943, 6.198], [7.337, 0.0, 6.198], [7.337, 3.177, 6.198], [-3.668, 6.354, 6.198], [-0.917, 1.588, 6.198], [-0.906, 4.761, 8.156], [-0.919, 7.911, 8.138], [1.844, 0.002, 8.154], [1.827, 3.185, 8.154], [1.863, 6.369, 8.138], [4.575, 1.582, 8.156], [4.592, 4.734, 8.159], [4.584, 7.955, 8.156], [7.31, 0.018, 8.138], [7.361, 3.2, 8.159], [7.305, 6.365, 8.159], [10.085, 1.579, 8.154], [-1.862, 6.328, 8.787], [-1.818, 9.502, 8.791], [0.917, 1.589, 8.795], [0.933, 4.795, 8.791], [0.917, 7.943, 8.764], [3.654, 3.156, 8.829], [3.705, 6.343, 8.786], [9.137, 0.0, 8.791], [6.41, 1.627, 8.787], [6.419, 4.766, 8.833], [6.408, 7.966, 8.83], [-1.809, 3.175, 8.83], [-1.901, 6.287, 10.726], [-1.79, 9.431, 10.747], [0.916, 1.589, 10.732], [0.98, 4.856, 10.747], [0.916, 7.944, 10.7], [3.621, 3.109, 10.817], [3.758, 6.331, 10.725], [9.06, 0.012, 10.747], [6.392, 1.68, 10.726], [6.418, 4.766, 10.797], [6.381, 8.017, 10.818], [-1.753, 3.172, 10.818], [-0.836, 4.794, 11.449], [-0.894, 7.822, 11.356], [1.873, 0.048, 11.426], [1.772, 3.189, 11.425], [1.925, 6.437, 11.355], [4.566, 1.503, 11.449], [4.584, 4.711, 11.437], [4.518, 8.001, 11.449], [7.218, 0.041, 11.356], [7.383, 3.206, 11.438], [7.286, 6.381, 11.438], [10.109, 1.531, 11.426], [-0.906, 7.943, 2.0], [1.829, 0.01, 2.0], [1.829, 3.168, 2.0], [1.829, 6.364, 2.0], [4.597, 4.766, 2.0], [1.829, 9.522, 2.0], [7.332, 3.186, 2.0], [7.332, 6.345, 2.0], [-0.906, 1.588, 2.0], [-0.54, 6.61, 13.284], [2.756, 0.951, 13.331], [0.553, 3.503, 13.332], [2.805, 7.35, 13.283], [4.392, 4.319, 13.572], [5.994, 0.341, 13.285], [7.82, 3.236, 13.572], [7.047, 6.747, 13.572], [10.448, 0.322, 13.333]], "held_atoms": [0, 1, 2, 3, 4, 5, 6, 7, 8, 9, 10, 11, 12, 13, 14, 15, 16, 17, 18, 19, 20, 21, 22, 23, 24, 25, 26, 27, 28, 29, 30, 31, 32, 33, 34, 35, 36, 37, 38, 39, 40, 41, 42, 43, 44, 45, 46, 47, 96, 97, 98, 99, 100, 101, 102, 103, 104], "kicked_atoms": [84], "direction_of_the_kick": [0, 0, 1], "moves_of_over_0.2_Å_by_the_end_of_the_trial_at_7.093_eV": {"Ga 84": [-0.49, -0.09, 5.41], "Ga 87": [-0.05, 0.08, -0.33], "Ga 88": [-0.15, -0.17, 0.05], "Ga 91": [0.08, -0.02, -0.36], "Ga 93": [0.0, 0.05, -0.31], "Cl 105": [-0.11, 0.08, 2.88], "Cl 106": [-0.26, 0.08, 0.03], "Cl 107": [-1.02, 0.46, 5.12], "Cl 108": [-0.87, -1.46, 0.28], "Cl 109": [0.96, -0.83, -0.34], "Cl 110": [0.08, -0.49, 0.04], "Cl 111": [0.11, 0.64, 2.67], "Cl 112": [0.31, -0.13, 0.03], "Cl 113": [-0.63, 1.06, 0.2]}}, "run_times": ["r²SCAN relaxation in VASP (114 atoms): 942 s on 32 vCPUs (AMD EPYC).", "single point in VASP (r²SCAN), 10 runs (110 to 114 atoms): 73 to 873 s each on 32 vCPUs (AMD EPYC, Intel Xeon).", "single points of a free atom or molecule in VASP, in several spin states (r²SCAN), 7 runs (1 to 4 atoms): 47 to 186 s each on 16 vCPUs (AMD EPYC, Intel Xeon).", "a leg of a r²SCAN trajectory in VASP, 22 runs (114 atoms): 510 to 4,740 s each on 32 vCPUs (AMD EPYC, Intel Xeon).", "single points in VASP (r²SCAN, r²SCAN+rVV10, PBEsol, RPBE), 2 runs (113 to 114 atoms): 321 to 484 s each on 32 vCPUs (AMD EPYC).", "single points of a free atom or molecule in VASP, in several spin states (r²SCAN, r²SCAN+rVV10, PBEsol, RPBE) (1 atoms): 77 s on 16 vCPUs (AMD EPYC).", "r²SCAN single point in VASP, with Bader's charges by critic2 (114 atoms): 135 s on 32 vCPUs (AMD EPYC).", "single points in VASP (r²SCAN, HSE06), 2 runs (113 to 114 atoms): 995 to 2,009 s each on 32 vCPUs (AMD EPYC, Intel Xeon).", "single points of a free atom or molecule in VASP, in several spin states (r²SCAN, HSE06) (1 atoms): 73 s on 16 vCPUs (AMD EPYC)."]}